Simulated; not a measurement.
{"formula": "Fe2Pd5Pt5", "space_group": "C2/m", "property": "plasma frequency and Fermi velocity", "method": {"name": "r²SCAN", "program": "The DFT code and BoltzTraP2 26.3.1", "known_error": "In our tests on 28 metals, its plasma frequencies missed the measured ones by 13% in the median and were mostly too high, most of all in the magnets Fe and FeSn, at 1.7 and 2.6 times the measured."}, "notes": ["BoltzTraP2 interpolated the bands from 15062 irreducible k-points. The sums over the Fermi surface are at 300 K, without spin–orbit coupling. The plasma frequency is Drude's, unscreened. All electrons are taken to have one mean free path λ, which isn't calculated. Correlations that make electrons heavier are left out.", "These are the figures of the magnetic order that is given, and can change much with that order.", "The remaining notes are on the crystal's structure and ground state.", "r²SCAN puts the magnetic metals Cr, Fe and Co too low in energy beside many of their compounds, so one that has been made can seem unstable, most of all where that element is among its competing phases.", "r²SCAN can give a metal moments that are too large, or that the real one lacks, and can choose the wrong order."], "values": {"plasma_frequency_eV": 4.46, "rms_fermi_velocity_1e5_m_per_s": 4.0, "resistivity_times_mean_free_path_1e-16_ohm_m2": 12.4, "lowest_plasma_frequency_eV": 4.19, "highest_plasma_frequency_eV": 4.69, "resistivity_times_mean_free_path_along_best_axis_1e-16_ohm_m2": 11.3, "resistivity_times_mean_free_path_along_worst_axis_1e-16_ohm_m2": 14.3, "spin_polarisation_of_current_percent": 52}, "structure": {"cell": {"a": 11.648, "b": 3.869, "c": 8.742, "beta": 116.27}, "sites": [["Fe", "4i", 0.0843, 0, 0.7544], ["Pd", "2a", 0, 0, 0], ["Pd", "4i", 0.1639, 0, 0.4998], ["Pd", "4i", 0.2555, 0, 0.253], ["Pt", "2d", 0, 0.5, 0.5], ["Pt", "4i", 0.3318, 0, 0.999], ["Pt", "4i", 0.4219, 0, 0.7491]], "relaxed_in": "r²SCAN", "starting_structure": "a calculated one from the Alexandria database"}, "ground_state": {"method": "r²SCAN", "program": "dft", "energy_above_hull_meV_per_atom": 6, "magnetic_order": "ferromagnetic"}, "notes_on_the_results": {"notes": ["The plasma frequency is 4.69 eV at 20° from a, 4.48 along b and 4.19 at 20° from the normal to the ab plane, with a root mean square of 4.46.", "The resistivity times λ is 11.3 × 10⁻¹⁶ Ω m² at 4° from [10−1], 11.8 along b and 14.3 at 14° from [101], with a harmonic mean of 12.4.", "The mean plasma frequency is 3.89 eV for the majority spin and 2.17 eV for the minority spin, which add in squares. In these sums the two spins have 0.28 and 0.42 states per eV and atom, with root-mean-square velocities of 5.48 and 2.53 × 10⁵ m/s. With one relaxation time, the current's spin polarisation is 52%, in favour of the majority spin."]}, "run_times": {"this_property": ["r²SCAN single point with band energies, 84 runs (12 atoms, 525 k-points, spin-polarised): from 45 s to 2.2 min (both of those: bands at 335 k-points) on 16 vCPUs (AMD EPYC), summing to 90 min.", "BoltzTraP2, band interpolation and Boltzmann transport, 4 runs (12 atoms): from 16 s (18 bands, 124 irreducible k-points) to 60 s (18 bands, 2,378 irreducible k-points) on 4 vCPUs (AMD EPYC), summing to 2.0 min.", "BoltzTraP2, band interpolation and Boltzmann transport, 2 runs (12 atoms, 18 bands): 3.0 min (6,860 irreducible k-points) and 15 min (15,062 irreducible k-points) on 32 vCPUs.", "Together these used 34 vCPU-hours."]}}